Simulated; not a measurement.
{"material": "TiSb on O-terminated diamond(111)", "family": "contacts to diamond", "design": {"semiconductor": "diamond", "face": "(111)", "contact": "TiSb", "termination": "O"}, "name": "TiSb on O-terminated diamond(111)", "semiconductor": "diamond", "semiconductor_face": "(111)", "contact": "TiSb", "contact_structure": "relaxed from COD 1531830", "contact_space_group": "P6_3/mmc", "spin": "none, so any magnetic order is left out", "terminating_element": "O", "segregated_element": null, "method": "Periodic cells of alternating semiconductor and contact, each with two interfaces and its own orientation of the contact, which takes the strain. The learned potential PET-MAD chose each cell's endings and arrangement. Our DFT code then relaxed all but the semiconductor's middle in r²SCAN (PAW, 480 eV). A barrier joins r²SCAN's Fermi level to the bulk's HSE06 band edges through the electrostatic potential in that middle, with spin–orbit coupling in the valence edge. It and the interface energy are means of the cell's two interfaces. The interface energy is against the bulk semiconductor and the strained contact, whose strain energy is the learned potential's, at the chemical potentials given, which are in the middle of any range that is left free, and against the pure element for any added atoms. That with no reservoir has each cell at the potentials that favour it least, of those that the two crystals allow. A relaxation has settled once its forces are under 0.12 eV/Å and the next step promises under 0.03 eV, or once they are under 0.35 eV/Å and two steps have gained under 0.03 eV.", "check_against_measurements": {"summary": "This method failed its comparison with measurements on such contacts. Against published hole barriers of 38 contacts on bare or terminated diamond, it was 0.62 eV off (root mean square), and 0.31 eV too high on average. The difference between two contacts or terminations was 0.66 eV off, which ties with the 0.67 eV of predicting none. Compounds and interface energies are unchecked. That comparison came before terminated faces were made to keep their order, and a rerun of most of those cases was no better. The calculated gap is 5.30 eV, against a measured 5.47 (as quoted by Baumann and Nemanich, Journal of Applied Physics 83, 2072, 1998). So these values are this method's, and aren't known to be a real contact's.", "properties": {}}, "notes": ["the interface energy includes the added atoms' binding, against their own gas or crystal, so it can be negative", "every interface is clean and at 0 K; the search lets the outer 3 to 4 Å of each crystal mix, which for a reactive metal can take up most or all of the contact, as that may be only 11 Å thick", "the search is short and can miss the lowest arrangement, and the barriers have no image lowering or band bending", "the k-mesh is shifted to leave out the zone's centre, so states at a band's very edge aren't sampled; a negative barrier means that the Fermi level lies in the band, and its size is rough", "VASP supplied the band edges' small steps from the k-mesh to the true extrema, and the spin–orbit shift", "each face has one terminating atom for each of its outer atoms, and the search favoured arrangements that keep that layer on it under the contact"], "electron_barrier_eV": 3.17, "hole_barrier_eV": 2.13, "hse06_band_gap_eV": 5.3, "interface_energy_J_per_m2": -6.32, "interface_energy_with_no_reservoir_J_per_m2": -5.95, "values_are": "means over the cells", "cells_without_a_result": 0, "barrier_standard_error_eV": 0.37, "barrier_standard_error_is": "from the 0.52 eV by which such a contact's cells usually scatter", "chemical_potentials_against_the_elements_eV": {"C": 0.0, "Ti": -0.58, "Sb": -0.58}, "cells": [{"contact_face": "(0001)", "contact_strains_percent": [-6.9, -6.9], "area_angstrom2": 49.4, "formula": "C180O18Sb20Ti24", "electron_barrier_eV": 3.24, "hole_barrier_eV": 2.05, "interface_energy_J_per_m2": -6.4, "k_mesh": [4, 4, 1], "largest_force_eV_per_angstrom": 0.161, "relaxation_settled": true, "thickest_mixed_layer_angstrom": 0.0, "contact_atoms": 44, "contact_atoms_over_3.6_angstrom_from_the_semiconductors": 36, "structure_from_the_learned_potential": {"lattice_angstrom": [[7.553, 0.0, 0.0], [-3.777, 6.541, 0.0], [0.628, 1.807, 41.87]], "species": ["Sb", "Sb", "Sb", "Sb", "Ti", "Ti", "Ti", "Ti", "O", "O", "O", "O", "O", "O", "O", "O", "O", "C", "C", "C", "C", "C", "C", "C", "C", "C", "C", "C", "C", "C", "C", "C", "C", "C", "C", "C", "C", "C", "C", "C", "C", "C", "C", "C", "C", "C", "C", "C", "C", "C", "C", "C", "C", "C", "C", "C", "C", "C", "C", "C", "C", "C", "C", "C", "C", "C", "C", "C", "C", "C", "C", "C", "C", "C", "C", "C", "C", "C", "C", "C", "C", "C", "C", "C", "C", "C", "C", "C", "C", "C", "C", "C", "C", "C", "C", "C", "C", "C", "C", "C", "C", "C", "C", "C", "C", "C", "C", "C", "C", "C", "C", "C", "C", "C", "C", "C", "C", "C", "C", "C", "C", "C", "C", "C", "C", "C", "C", "C", "C", "C", "C", "C", "C", "C", "C", "C", "C", "C", "C", "C", "C", "C", "C", "C", "C", "C", "C", "C", "C", "C", "C", "C", "C", "C", "C", "C", "C", "C", "C", "C", "C", "C", "C", "C", "C", "C", "C", "C", "C", "C", "C", "C", "C", "C", "C", "C", "C", "C", "C", "C", "C", "C", "C", "C", "C", "C", "C", "C", "C", "C", "C", "C", "C", "C", "C", "C", "C", "O", "O", "O", "O", "O", "O", "O", "O", "O", "Ti", "Ti", "Ti", "Ti", "Sb", "Sb", "Sb", "Sb", "Ti", "Ti", "Ti", "Ti", "Sb", "Sb", "Sb", "Sb", "Ti", "Ti", "Ti", "Ti", "Sb", "Sb", "Sb", "Sb", "Ti", "Ti", "Ti", "Ti", "Sb", "Sb", "Sb", "Sb", "Ti", "Ti", "Ti", "Ti"], "cartesian_positions_angstrom": [[1.255, 2.931, -15.126], [3.131, 6.179, -15.13], [-0.615, 6.178, -15.12], [5.032, 2.914, -14.91], [2.753, 1.601, -13.141], [-2.522, 5.541, -13.14], [-0.248, 1.597, -13.145], [1.259, 5.091, -13.018], [1.252, 2.165, -11.976], [0.006, 0.014, -11.978], [2.499, 0.013, -11.975], [2.519, 4.362, -11.959], [-0.001, 4.361, -11.961], [5.043, 0.008, -11.964], [3.812, 2.211, -11.872], [5.027, 4.321, -11.869], [6.249, 2.203, -11.874], [2.516, 4.365, -10.546], [1.252, 2.177, -10.544], [-0.008, 4.361, -10.55], [-3.779, 6.55, -10.546], [2.507, 0.008, -10.542], [1.255, 6.547, -10.553], [3.781, 2.192, -10.498], [-2.523, 4.352, -10.497], [6.284, 2.191, -10.502], [1.252, 0.729, -10.023], [1.252, 5.092, -10.035], [2.51, 2.913, -10.024], [-0.002, 2.913, -10.022], [3.771, 5.096, -10.023], [3.774, 0.731, -10.02], [6.287, 0.731, -10.021], [-1.262, 5.091, -10.027], [5.033, 2.909, -9.97], [1.258, 0.731, -8.478], [2.505, 2.91, -8.482], [1.256, 5.091, -8.485], [0.001, 2.914, -8.483], [3.771, 5.094, -8.477], [3.772, 0.725, -8.476], [6.29, 0.726, -8.477], [-1.261, 5.091, -8.483], [5.036, 2.912, -8.456], [-0.002, 1.458, -7.971], [-2.52, 5.82, -7.969], [2.516, 1.459, -7.964], [2.514, 5.817, -7.96], [1.254, 3.638, -7.963], [3.767, 3.634, -7.965], [-0.006, 5.815, -7.97], [-1.254, 3.638, -7.959], [5.031, 1.456, -7.962], [2.517, 1.453, -6.423], [1.253, 3.637, -6.419], [-0.002, 1.455, -6.425], [3.772, 3.637, -6.422], [-2.522, 5.821, -6.425], [2.515, 5.821, -6.419], [-0.004, 5.821, -6.43], [-1.259, 3.637, -6.42], [5.03, 1.452, -6.426], [1.258, 2.179, -5.908], [5.033, 4.367, -5.911], [2.512, 0.003, -5.904], [-0.003, 0.004, -5.902], [-1.265, 2.179, -5.91], [3.774, 2.18, -5.912], [2.514, 4.366, -5.91], [-0.005, 4.37, -5.906], [1.254, 6.545, -5.905], [2.518, 0.002, -4.363], [-2.521, 4.36, -4.37], [1.255, 2.183, -4.366], [6.296, 2.183, -4.369], [-0.002, 0.004, -4.361], [3.78, 2.182, -4.372], [2.518, 4.363, -4.369], [-0.0, 4.36, -4.366], [5.032, 0.003, -4.365], [5.036, 2.905, -3.854], [3.776, 5.091, -3.852], [6.291, 0.731, -3.854], [-0.002, 2.908, -3.851], [-1.261, 5.087, -3.854], [1.258, 0.731, -3.854], [2.519, 2.906, -3.858], [1.258, 5.089, -3.853], [3.775, 0.732, -3.851], [5.036, 2.907, -2.313], [3.777, 5.088, -2.313], [6.294, 0.727, -2.313], [0.0, 2.907, -2.313], [-1.259, 5.088, -2.313], [1.259, 0.727, -2.313], [2.518, 2.907, -2.313], [1.259, 5.088, -2.313], [3.777, 0.727, -2.313], [-1.259, 3.634, -1.799], [-2.518, 5.814, -1.799], [0.0, 1.454, -1.799], [1.259, 3.634, -1.799], [0.0, 5.814, -1.799], [2.518, 1.454, -1.799], [3.777, 3.634, -1.799], [2.518, 5.814, -1.799], [5.036, 1.454, -1.799], [-1.259, 3.634, -0.257], [-2.518, 5.814, -0.257], [0.0, 1.454, -0.257], [1.259, 3.634, -0.257], [0.0, 5.814, -0.257], [2.518, 1.454, -0.257], [3.777, 3.634, -0.257], [2.518, 5.814, -0.257], [5.036, 1.454, -0.257], [0.0, 4.361, 0.257], [-1.259, 6.541, 0.257], [1.259, 2.18, 0.257], [2.518, 4.361, 0.257], [1.259, 6.541, 0.257], [3.777, 2.18, 0.257], [5.036, 4.361, 0.257], [0.0, 0.0, 0.257], [-1.259, 2.18, 0.257], [0.0, 4.361, 1.799], [-1.259, 6.541, 1.799], [1.259, 2.18, 1.799], [2.518, 4.361, 1.799], [1.259, 6.541, 1.799], [3.777, 2.18, 1.799], [5.036, 4.361, 1.799], [0.0, 0.0, 1.799], [-1.259, 2.18, 1.799], [1.259, 5.088, 2.313], [3.777, 0.727, 2.313], [2.518, 2.907, 2.313], [3.777, 5.088, 2.313], [6.294, 0.727, 2.313], [5.036, 2.907, 2.313], [-1.259, 5.088, 2.313], [1.259, 0.727, 2.313], [0.0, 2.907, 2.313], [1.257, 5.084, 3.846], [3.773, 0.728, 3.85], [2.515, 2.907, 3.858], [3.774, 5.084, 3.857], [6.292, 0.724, 3.853], [5.034, 2.906, 3.861], [-1.258, 5.084, 3.85], [1.259, 0.728, 3.854], [0.003, 2.911, 3.851], [-0.002, 1.456, 4.368], [2.512, 5.81, 4.368], [0.002, 5.815, 4.354], [1.26, 3.638, 4.369], [5.032, 1.449, 4.368], [-2.517, 5.813, 4.364], [2.521, 1.455, 4.37], [-1.257, 3.634, 4.365], [3.773, 3.631, 4.374], [-0.002, 1.454, 5.906], [-0.004, 5.814, 5.895], [2.511, 5.805, 5.908], [5.025, 1.452, 5.908], [1.256, 3.638, 5.909], [2.521, 1.45, 5.911], [-2.518, 5.808, 5.906], [-1.267, 3.637, 5.904], [3.776, 3.637, 5.924], [3.772, 6.534, 6.407], [1.261, 2.181, 6.411], [6.284, 2.182, 6.404], [-0.007, 4.365, 6.419], [1.251, 6.538, 6.419], [-1.258, 6.534, 6.427], [2.512, 4.358, 6.433], [-2.516, 4.361, 6.437], [3.775, 2.18, 6.436], [6.286, 2.177, 7.935], [1.259, 2.178, 7.942], [3.774, 6.536, 7.941], [5.03, -0.003, 7.962], [-0.003, 4.36, 7.962], [-1.258, 6.541, 7.97], [2.516, 4.357, 7.987], [-2.514, 4.358, 7.989], [3.776, 2.171, 7.991], [-0.005, 2.896, 8.439], [6.296, 0.725, 8.436], [1.25, 0.725, 8.442], [1.251, 5.091, 8.487], [5.037, 2.902, 8.489], [3.777, 0.711, 8.49], [-1.253, 5.092, 8.491], [3.778, 5.089, 8.49], [2.512, 2.901, 8.494], [1.221, 0.75, 9.813], [6.33, 0.737, 9.808], [0.002, 2.858, 9.812], [5.037, 2.904, 9.897], [3.777, 5.091, 9.898], [2.503, 2.901, 9.903], [1.236, 5.096, 9.919], [-1.24, 5.1, 9.922], [3.772, 0.69, 9.92], [3.771, 3.63, 10.95], [2.265, 0.139, 11.087], [5.278, 0.138, 11.082], [-0.002, 4.075, 11.084], [-0.002, 1.454, 12.851], [-1.909, 4.712, 13.061], [1.904, 4.711, 13.056], [3.773, 1.472, 13.059], [3.771, 3.633, 14.704], [5.734, 0.404, 14.661], [0.002, 3.553, 14.666], [1.814, 0.409, 14.666], [5.666, 2.54, 16.445], [3.772, 5.818, 16.446], [1.881, 2.541, 16.456], [-0.003, 5.815, 16.383], [3.785, 3.64, 18.159], [5.635, 0.349, 18.158], [-0.014, 3.672, 18.161], [1.913, 0.336, 18.162], [3.774, 1.453, 19.9], [1.886, 4.723, 19.899], [-0.005, 1.451, 19.875], [-1.894, 4.721, 19.924], [3.746, 3.619, 21.641], [5.672, 0.369, 21.636], [0.025, 3.606, 21.637], [1.874, 0.401, 21.637], [5.661, 2.545, 23.355], [3.775, 5.812, 23.357], [1.884, 2.542, 23.419], [-0.006, 5.812, 23.346], [3.845, 3.674, 25.136], [5.658, 0.362, 25.101], [-0.078, 3.682, 25.134], [1.891, 0.277, 25.135]]}, "structure_relaxed_in_r2scan": {"lattice_angstrom": [[7.553, 0.0, 0.0], [-3.777, 6.541, 0.0], [0.629, 1.819, 41.604]], "species": ["Sb", "Sb", "Sb", "Sb", "Ti", "Ti", "Ti", "Ti", "O", "O", "O", "O", "O", "O", "O", "O", "O", "C", "C", "C", "C", "C", "C", "C", "C", "C", "C", "C", "C", "C", "C", "C", "C", "C", "C", "C", "C", "C", "C", "C", "C", "C", "C", "C", "C", "C", "C", "C", "C", "C", "C", "C", "C", "C", "C", "C", "C", "C", "C", "C", "C", "C", "C", "C", "C", "C", "C", "C", "C", "C", "C", "C", "C", "C", "C", "C", "C", "C", "C", "C", "C", "C", "C", "C", "C", "C", "C", "C", "C", "C", "C", "C", "C", "C", "C", "C", "C", "C", "C", "C", "C", "C", "C", "C", "C", "C", "C", "C", "C", "C", "C", "C", "C", "C", "C", "C", "C", "C", "C", "C", "C", "C", "C", "C", "C", "C", "C", "C", "C", "C", "C", "C", "C", "C", "C", "C", "C", "C", "C", "C", "C", "C", "C", "C", "C", "C", "C", "C", "C", "C", "C", "C", "C", "C", "C", "C", "C", "C", "C", "C", "C", "C", "C", "C", "C", "C", "C", "C", "C", "C", "C", "C", "C", "C", "C", "C", "C", "C", "C", "C", "C", "C", "C", "C", "C", "C", "C", "C", "C", "C", "C", "C", "C", "C", "C", "C", "C", "O", "O", "O", "O", "O", "O", "O", "O", "O", "Ti", "Ti", "Ti", "Ti", "Sb", "Sb", "Sb", "Sb", "Ti", "Ti", "Ti", "Ti", "Sb", "Sb", "Sb", "Sb", "Ti", "Ti", "Ti", "Ti", "Sb", "Sb", "Sb", "Sb", "Ti", "Ti", "Ti", "Ti", "Sb", "Sb", "Sb", "Sb", "Ti", "Ti", "Ti", "Ti"], "cartesian_positions_angstrom": [[1.265, 2.893, -15.16], [3.169, 6.184, -15.186], [-0.622, 6.176, -15.127], [5.028, 2.912, -14.79], [2.722, 1.578, -13.142], [-2.528, 5.572, -13.145], [-0.216, 1.572, -13.156], [1.267, 5.084, -13.024], [1.257, 2.169, -11.963], [0.007, 0.004, -11.963], [2.507, 0.004, -11.964], [2.523, 4.357, -11.957], [0.004, 4.361, -11.959], [5.037, -0.003, -11.958], [3.815, 2.2, -11.875], [5.036, 4.316, -11.876], [6.256, 2.201, -11.879], [2.522, 4.357, -10.554], [1.259, 2.174, -10.55], [0.0, 4.358, -10.556], [-3.773, 6.542, -10.549], [2.514, 0.001, -10.55], [1.26, 6.541, -10.554], [3.784, 2.182, -10.516], [-2.516, 4.353, -10.516], [6.29, 2.182, -10.519], [1.259, 0.725, -10.026], [1.26, 5.085, -10.03], [2.516, 2.906, -10.026], [0.004, 2.906, -10.027], [3.776, 5.088, -10.026], [3.777, 0.722, -10.027], [6.296, 0.723, -10.028], [-1.255, 5.088, -10.028], [5.037, 2.906, -9.989], [1.257, 0.728, -8.481], [2.514, 2.908, -8.481], [1.258, 5.089, -8.483], [0.006, 2.909, -8.482], [3.775, 5.09, -8.481], [3.778, 0.721, -8.482], [6.295, 0.722, -8.482], [-1.254, 5.089, -8.483], [5.035, 2.908, -8.467], [-0.002, 1.454, -7.965], [-2.515, 5.815, -7.969], [2.519, 1.451, -7.97], [2.517, 5.813, -7.966], [1.26, 3.636, -7.967], [3.774, 3.635, -7.962], [-0.0, 5.814, -7.963], [-1.256, 3.634, -7.964], [5.036, 1.452, -7.964], [2.515, 1.456, -6.427], [1.259, 3.635, -6.425], [0.002, 1.455, -6.422], [3.773, 3.637, -6.422], [-2.519, 5.817, -6.426], [2.516, 5.815, -6.424], [-0.0, 5.815, -6.421], [-1.258, 3.637, -6.424], [5.034, 1.453, -6.423], [1.259, 2.183, -5.907], [5.034, 4.363, -5.912], [2.516, 0.003, -5.913], [-0.002, 0.001, -5.91], [-1.259, 2.182, -5.912], [3.774, 2.182, -5.911], [2.515, 4.363, -5.907], [0.001, 4.361, -5.908], [1.259, 6.542, -5.909], [2.519, 0.0, -4.371], [-2.518, 4.362, -4.37], [1.258, 2.18, -4.365], [6.295, 2.181, -4.37], [-0.001, 0.002, -4.368], [3.776, 2.181, -4.369], [2.518, 4.363, -4.366], [-0.001, 4.364, -4.367], [5.034, 0.001, -4.369], [5.036, 2.908, -3.855], [3.778, 5.089, -3.854], [6.292, 0.727, -3.855], [-0.001, 2.91, -3.854], [-1.261, 5.089, -3.854], [1.26, 0.725, -3.855], [2.518, 2.908, -3.854], [1.258, 5.089, -3.854], [3.776, 0.728, -3.854], [5.036, 2.907, -2.313], [3.777, 5.088, -2.313], [6.294, 0.727, -2.313], [0.0, 2.907, -2.313], [-1.259, 5.088, -2.313], [1.259, 0.727, -2.313], [2.518, 2.907, -2.313], [1.259, 5.088, -2.313], [3.777, 0.727, -2.313], [-1.259, 3.634, -1.799], [-2.518, 5.814, -1.799], [0.0, 1.454, -1.799], [1.259, 3.634, -1.799], [0.0, 5.814, -1.799], [2.518, 1.454, -1.799], [3.777, 3.634, -1.799], [2.518, 5.814, -1.799], [5.036, 1.454, -1.799], [-1.259, 3.634, -0.257], [-2.518, 5.814, -0.257], [0.0, 1.454, -0.257], [1.259, 3.634, -0.257], [0.0, 5.814, -0.257], [2.518, 1.454, -0.257], [3.777, 3.634, -0.257], [2.518, 5.814, -0.257], [5.036, 1.454, -0.257], [0.0, 4.361, 0.257], [-1.259, 6.541, 0.257], [1.259, 2.18, 0.257], [2.518, 4.361, 0.257], [1.259, 6.541, 0.257], [3.777, 2.18, 0.257], [5.036, 4.361, 0.257], [0.0, 0.0, 0.257], [-1.259, 2.18, 0.257], [0.0, 4.361, 1.799], [-1.259, 6.541, 1.799], [1.259, 2.18, 1.799], [2.518, 4.361, 1.799], [1.259, 6.541, 1.799], [3.777, 2.18, 1.799], [5.036, 4.361, 1.799], [0.0, 0.0, 1.799], [-1.259, 2.18, 1.799], [1.259, 5.088, 2.313], [3.777, 0.727, 2.313], [2.518, 2.907, 2.313], [3.777, 5.088, 2.313], [6.294, 0.727, 2.313], [5.036, 2.907, 2.313], [-1.259, 5.088, 2.313], [1.259, 0.727, 2.313], [0.0, 2.907, 2.313], [1.26, 5.088, 3.853], [3.776, 0.726, 3.853], [2.518, 2.908, 3.855], [3.777, 5.087, 3.856], [6.294, 0.727, 3.854], [5.036, 2.907, 3.855], [-1.259, 5.088, 3.853], [1.26, 0.727, 3.855], [-0.0, 2.907, 3.855], [0.0, 1.453, 4.368], [2.517, 5.814, 4.367], [-0.0, 5.814, 4.365], [1.259, 3.635, 4.368], [5.034, 1.453, 4.367], [-2.517, 5.814, 4.368], [2.519, 1.454, 4.368], [-1.259, 3.636, 4.368], [3.777, 3.633, 4.372], [0.0, 1.455, 5.909], [0.001, 5.816, 5.905], [2.516, 5.811, 5.908], [5.032, 1.454, 5.909], [1.258, 3.637, 5.909], [2.521, 1.453, 5.91], [-2.518, 5.813, 5.91], [-1.26, 3.634, 5.91], [3.777, 3.636, 5.918], [3.774, 6.537, 6.419], [1.265, 2.184, 6.418], [6.289, 2.182, 6.421], [-0.002, 4.366, 6.423], [1.257, 6.54, 6.423], [-1.256, 6.539, 6.423], [2.517, 4.36, 6.431], [-2.517, 4.361, 6.432], [3.777, 2.182, 6.432], [6.295, 2.18, 7.954], [1.26, 2.181, 7.952], [3.778, 6.541, 7.953], [5.031, -0.003, 7.966], [0.0, 4.365, 7.966], [-1.257, 6.54, 7.966], [2.517, 4.361, 7.983], [-2.517, 4.362, 7.984], [3.776, 2.179, 7.983], [0.002, 2.904, 8.461], [6.298, 0.727, 8.46], [1.255, 0.731, 8.464], [1.255, 5.089, 8.499], [5.041, 2.904, 8.494], [3.775, 0.722, 8.498], [-1.255, 5.091, 8.497], [3.775, 5.095, 8.496], [2.512, 2.904, 8.496], [1.227, 0.746, 9.825], [6.325, 0.744, 9.82], [-0.0, 2.872, 9.822], [5.044, 2.904, 9.897], [3.777, 5.093, 9.9], [2.516, 2.906, 9.9], [1.241, 5.097, 9.913], [-1.245, 5.098, 9.912], [3.773, 0.71, 9.912], [3.783, 3.633, 10.949], [2.3, 0.122, 11.111], [5.24, 0.128, 11.096], [-0.012, 4.119, 11.1], [-0.008, 1.46, 12.728], [-1.868, 4.733, 13.137], [1.897, 4.724, 13.075], [3.782, 1.442, 13.11], [3.745, 3.632, 14.736], [5.846, 0.422, 14.674], [0.071, 3.434, 14.68], [1.702, 0.504, 14.686], [5.68, 2.54, 16.4], [3.778, 5.828, 16.481], [1.876, 2.547, 16.549], [0.001, 5.817, 16.2], [3.879, 3.638, 18.114], [5.531, 0.348, 18.07], [-0.119, 3.808, 18.086], [2.042, 0.219, 18.09], [3.774, 1.455, 19.825], [1.887, 4.726, 19.727], [0.007, 1.459, 19.602], [-1.882, 4.73, 19.951], [3.642, 3.618, 21.483], [5.766, 0.368, 21.44], [0.154, 3.49, 21.462], [1.77, 0.537, 21.468], [5.666, 2.557, 23.072], [3.791, 5.811, 23.152], [1.889, 2.547, 23.351], [-0.012, 5.817, 23.004], [3.956, 3.693, 24.878], [5.633, 0.361, 24.816], [-0.185, 3.773, 24.866], [1.957, 0.166, 24.871]]}}, {"contact_face": "(0001)", "contact_strains_percent": [-5.2, -5.2], "area_angstrom2": 38.4, "formula": "C140O14Sb15Ti18", "electron_barrier_eV": 3.1, "hole_barrier_eV": 2.2, "interface_energy_J_per_m2": -6.24, "k_mesh": [6, 6, 1], "largest_force_eV_per_angstrom": 0.221, "relaxation_settled": true, "thickest_mixed_layer_angstrom": 0.0, "contact_atoms": 33, "contact_atoms_over_3.6_angstrom_from_the_semiconductors": 27, "structure_from_the_learned_potential": {"lattice_angstrom": [[-1.259, 6.541, 0.0], [-5.035, -4.361, 0.0], [0.336, -2.141, 41.49]], "species": ["Sb", "Sb", "Sb", "Ti", "Ti", "Ti", "O", "O", "O", "O", "O", "O", "O", "C", "C", "C", "C", "C", "C", "C", "C", "C", "C", "C", "C", "C", "C", "C", "C", "C", "C", "C", "C", "C", "C", "C", "C", "C", "C", "C", "C", "C", "C", "C", "C", "C", "C", "C", "C", "C", "C", "C", "C", "C", "C", "C", "C", "C", "C", "C", "C", "C", "C", "C", "C", "C", "C", "C", "C", "C", "C", "C", "C", "C", "C", "C", "C", "C", "C", "C", "C", "C", "C", "C", "C", "C", "C", "C", "C", "C", "C", "C", "C", "C", "C", "C", "C", "C", "C", "C", "C", "C", "C", "C", "C", "C", "C", "C", "C", "C", "C", "C", "C", "C", "C", "C", "C", "C", "C", "C", "C", "C", "C", "C", "C", "C", "C", "C", "C", "C", "C", "C", "C", "C", "C", "C", "C", "C", "C", "C", "C", "C", "C", "C", "C", "C", "C", "C", "C", "C", "C", "C", "C", "O", "O", "O", "O", "O", "O", "O", "Ti", "Ti", "Ti", "Sb", "Sb", "Sb", "Ti", "Ti", "Ti", "Sb", "Sb", "Sb", "Ti", "Ti", "Ti", "Sb", "Sb", "Sb", "Ti", "Ti", "Ti", "Sb", "Sb", "Sb", "Ti", "Ti", "Ti"], "cartesian_positions_angstrom": [[-3.355, 3.292, -15.071], [-4.53, -0.274, -15.076], [-0.832, 0.47, -14.972], [-1.302, 3.341, -13.116], [-2.625, -1.296, -13.074], [-5.027, 1.76, -13.057], [-5.07, 0.023, -11.999], [-2.516, 4.347, -11.974], [-3.762, -2.183, -11.974], [-3.738, 2.17, -11.9], [-2.502, 0.019, -11.908], [-0.009, 0.006, -11.895], [-1.238, 2.114, -11.885], [-5.045, 0.01, -10.554], [-3.772, -2.173, -10.557], [-2.511, 4.363, -10.536], [-3.765, 2.185, -10.512], [-2.516, 0.009, -10.518], [0.008, 0.008, -10.509], [-1.249, 2.167, -10.501], [-5.029, -1.446, -10.033], [-2.514, -1.451, -10.027], [-3.781, 0.728, -10.02], [-1.256, 5.092, -10.016], [-5.028, 2.918, -10.016], [-2.509, 2.908, -10.011], [-1.253, 0.723, -9.994], [-3.778, 0.727, -8.479], [-5.028, -1.443, -8.483], [-2.513, -1.452, -8.48], [-5.027, 2.916, -8.476], [-1.254, 5.09, -8.473], [-2.513, 2.912, -8.475], [-1.257, 0.727, -8.469], [-3.773, -0.724, -7.967], [-5.03, 1.458, -7.963], [-1.254, 3.638, -7.962], [-2.516, 1.456, -7.96], [-5.031, -2.9, -7.967], [-1.254, -0.727, -7.957], [-3.768, 3.64, -7.962], [-5.034, 1.458, -6.42], [-2.519, 1.458, -6.42], [-1.26, -0.722, -6.416], [-1.256, 3.64, -6.418], [-3.773, -0.725, -6.422], [-5.036, -2.905, -6.423], [-3.775, 3.637, -6.421], [-1.255, 6.543, -5.906], [-3.775, 2.185, -5.908], [-2.519, 0.007, -5.907], [-2.518, 4.366, -5.905], [-5.033, 0.004, -5.908], [-1.26, 2.185, -5.911], [-3.776, -2.179, -5.907], [-3.776, 2.184, -4.369], [-1.258, 6.541, -4.367], [-3.777, -2.181, -4.368], [-2.521, 0.006, -4.368], [-1.261, 2.184, -4.368], [-2.52, 4.364, -4.364], [-5.035, 0.003, -4.368], [-5.036, -1.452, -3.859], [-1.258, 5.088, -3.853], [-3.78, 0.731, -3.854], [-5.035, 2.908, -3.854], [-1.259, 0.727, -3.857], [-2.517, 2.911, -3.858], [-2.521, -1.451, -3.857], [-5.036, -1.454, -2.313], [-1.259, 5.088, -2.313], [-3.777, 0.727, -2.313], [-5.036, 2.907, -2.313], [-1.259, 0.727, -2.313], [-2.518, 2.907, -2.313], [-2.518, -1.454, -2.313], [-3.777, -0.727, -1.799], [-5.036, 1.454, -1.799], [-2.518, 1.454, -1.799], [-3.777, 3.634, -1.799], [-5.036, -2.907, -1.799], [-1.259, 3.634, -1.799], [-1.259, -0.727, -1.799], [-3.777, -0.727, -0.257], [-5.036, 1.454, -0.257], [-2.518, 1.454, -0.257], [-3.777, 3.634, -0.257], [-5.036, -2.907, -0.257], [-1.259, 3.634, -0.257], [-1.259, -0.727, -0.257], [-2.518, 0.0, 0.257], [-3.777, 2.18, 0.257], [-1.259, 2.18, 0.257], [-2.518, 4.361, 0.257], [-3.777, -2.18, 0.257], [-5.036, 0.0, 0.257], [-1.259, 6.541, 0.257], [-2.518, 0.0, 1.799], [-3.777, 2.18, 1.799], [-1.259, 2.18, 1.799], [-2.518, 4.361, 1.799], [-3.777, -2.18, 1.799], [-5.036, 0.0, 1.799], [-1.259, 6.541, 1.799], [-1.259, 0.727, 2.313], [-2.518, 2.907, 2.313], [-5.036, -1.454, 2.313], [-1.259, 5.088, 2.313], [-2.518, -1.454, 2.313], [-3.777, 0.727, 2.313], [-5.036, 2.907, 2.313], [-1.253, 0.725, 3.858], [-2.515, 2.908, 3.856], [-5.034, -1.454, 3.856], [-1.26, 5.087, 3.859], [-2.518, -1.455, 3.857], [-3.773, 0.729, 3.858], [-5.035, 2.912, 3.856], [-3.779, -0.728, 4.366], [-1.258, -0.728, 4.372], [-5.031, -2.906, 4.37], [-2.515, 1.454, 4.371], [-3.774, 3.632, 4.369], [-5.034, 1.46, 4.368], [-1.256, 3.634, 4.374], [-3.782, -0.73, 5.906], [-1.26, -0.731, 5.912], [-2.519, 1.447, 5.91], [-5.04, 1.452, 5.908], [-5.036, -2.91, 5.908], [-1.262, 3.633, 5.911], [-3.778, 3.634, 5.91], [-2.524, -0.012, 6.42], [-5.042, 0.001, 6.42], [-1.26, 2.178, 6.418], [-3.781, 2.181, 6.42], [-6.295, 2.179, 6.426], [-3.778, -2.184, 6.428], [-2.518, 4.362, 6.432], [-1.256, 2.173, 7.946], [-2.514, -0.012, 7.96], [-5.032, -0.003, 7.963], [-3.772, 2.175, 7.969], [-3.768, -2.182, 7.98], [-6.288, 2.174, 7.978], [-2.507, 4.36, 7.991], [-1.266, 0.723, 8.446], [-5.038, -1.46, 8.463], [-3.77, 0.718, 8.462], [-2.503, 2.9, 8.468], [-5.034, 2.905, 8.488], [-1.241, 5.092, 8.504], [-2.51, -1.458, 8.502], [-1.313, 0.739, 9.828], [-5.066, -1.488, 9.849], [-3.751, 0.722, 9.85], [-2.501, 2.886, 9.855], [-2.507, -1.469, 9.915], [-5.035, 2.907, 9.923], [-1.2, 5.103, 9.95], [-4.759, -0.171, 11.009], [-3.584, 3.645, 11.015], [-0.232, 0.176, 11.067], [-2.934, 1.206, 12.913], [-4.278, -2.383, 13.015], [-1.741, 4.775, 13.02], [-0.913, 0.477, 14.595], [-3.426, 3.33, 14.608], [-4.616, -0.197, 14.62], [-5.109, 1.938, 16.336], [-1.302, 2.657, 16.322], [-2.555, -0.992, 16.327], [-0.9, 0.483, 18.03], [-3.403, 3.379, 18.012], [-4.663, -0.255, 18.001], [-1.723, 4.827, 19.71], [-3.0, 1.2, 19.716], [-4.244, -2.428, 19.714], [-0.892, 0.465, 21.393], [-3.408, 3.391, 21.41], [-4.668, -0.25, 21.424], [-5.085, 1.946, 23.101], [-1.311, 2.628, 23.095], [-2.575, -0.974, 23.106], [-0.882, 0.448, 24.835], [-3.357, 3.393, 24.821], [-4.734, -0.236, 24.803]]}, "structure_relaxed_in_r2scan": {"lattice_angstrom": [[-1.259, 6.541, 0.0], [-5.035, -4.361, 0.0], [0.304, -2.062, 41.309]], "species": ["Sb", "Sb", "Sb", "Ti", "Ti", "Ti", "O", "O", "O", "O", "O", "O", "O", "C", "C", "C", "C", "C", "C", "C", "C", "C", "C", "C", "C", "C", "C", "C", "C", "C", "C", "C", "C", "C", "C", "C", "C", "C", "C", "C", "C", "C", "C", "C", "C", "C", "C", "C", "C", "C", "C", "C", "C", "C", "C", "C", "C", "C", "C", "C", "C", "C", "C", "C", "C", "C", "C", "C", "C", "C", "C", "C", "C", "C", "C", "C", "C", "C", "C", "C", "C", "C", "C", "C", "C", "C", "C", "C", "C", "C", "C", "C", "C", "C", "C", "C", "C", "C", "C", "C", "C", "C", "C", "C", "C", "C", "C", "C", "C", "C", "C", "C", "C", "C", "C", "C", "C", "C", "C", "C", "C", "C", "C", "C", "C", "C", "C", "C", "C", "C", "C", "C", "C", "C", "C", "C", "C", "C", "C", "C", "C", "C", "C", "C", "C", "C", "C", "C", "C", "C", "C", "C", "C", "O", "O", "O", "O", "O", "O", "O", "Ti", "Ti", "Ti", "Sb", "Sb", "Sb", "Ti", "Ti", "Ti", "Sb", "Sb", "Sb", "Ti", "Ti", "Ti", "Sb", "Sb", "Sb", "Ti", "Ti", "Ti", "Sb", "Sb", "Sb", "Ti", "Ti", "Ti"], "cartesian_positions_angstrom": [[-3.35, 3.258, -15.078], [-4.573, -0.309, -15.101], [-0.834, 0.37, -14.955], [-1.334, 3.359, -13.127], [-2.566, -1.319, -13.094], [-5.054, 1.703, -13.076], [-5.087, 0.025, -11.981], [-2.522, 4.344, -11.95], [-3.758, -2.159, -11.975], [-3.761, 2.186, -11.912], [-2.49, 0.03, -11.92], [-0.014, 0.025, -11.896], [-1.253, 2.114, -11.889], [-5.053, 0.007, -10.558], [-3.773, -2.176, -10.573], [-2.522, 4.354, -10.532], [-3.777, 2.174, -10.536], [-2.514, 0.002, -10.541], [-0.001, 0.006, -10.523], [-1.259, 2.169, -10.519], [-5.034, -1.451, -10.04], [-2.519, -1.456, -10.024], [-3.781, 0.722, -10.03], [-1.265, 5.087, -10.021], [-5.034, 2.911, -10.021], [-2.521, 2.903, -10.015], [-1.261, 0.725, -10.002], [-3.786, 0.716, -8.485], [-5.037, -1.456, -8.489], [-2.521, -1.46, -8.478], [-5.039, 2.906, -8.481], [-1.262, 5.082, -8.48], [-2.521, 2.905, -8.477], [-1.261, 0.726, -8.473], [-3.782, -0.734, -7.968], [-5.038, 1.449, -7.965], [-1.26, 3.629, -7.964], [-2.526, 1.449, -7.967], [-5.036, -2.908, -7.962], [-1.261, -0.729, -7.967], [-3.781, 3.628, -7.961], [-5.035, 1.451, -6.421], [-2.52, 1.451, -6.425], [-1.263, -0.73, -6.427], [-1.26, 3.627, -6.422], [-3.776, -0.728, -6.424], [-5.037, -2.91, -6.42], [-3.775, 3.635, -6.42], [-1.262, 6.535, -5.91], [-3.776, 2.179, -5.91], [-2.518, -0.001, -5.908], [-2.515, 4.36, -5.908], [-5.037, -0.005, -5.911], [-1.26, 2.175, -5.905], [-3.777, -2.182, -5.912], [-3.777, 2.182, -4.368], [-1.254, 6.542, -4.369], [-3.772, -2.181, -4.371], [-2.517, -0.001, -4.366], [-1.255, 2.18, -4.363], [-2.515, 4.36, -4.367], [-5.033, 0.004, -4.369], [-5.028, -1.452, -3.856], [-1.257, 5.089, -3.854], [-3.774, 0.729, -3.854], [-5.033, 2.909, -3.852], [-1.256, 0.725, -3.855], [-2.516, 2.906, -3.854], [-2.515, -1.455, -3.854], [-5.036, -1.454, -2.313], [-1.259, 5.088, -2.313], [-3.777, 0.727, -2.313], [-5.036, 2.907, -2.313], [-1.259, 0.727, -2.313], [-2.518, 2.907, -2.313], [-2.518, -1.454, -2.313], [-3.777, -0.727, -1.799], [-5.036, 1.454, -1.799], [-2.518, 1.454, -1.799], [-3.777, 3.634, -1.799], [-5.036, -2.907, -1.799], [-1.259, 3.634, -1.799], [-1.259, -0.727, -1.799], [-3.777, -0.727, -0.257], [-5.036, 1.454, -0.257], [-2.518, 1.454, -0.257], [-3.777, 3.634, -0.257], [-5.036, -2.907, -0.257], [-1.259, 3.634, -0.257], [-1.259, -0.727, -0.257], [-2.518, 0.0, 0.257], [-3.777, 2.18, 0.257], [-1.259, 2.18, 0.257], [-2.518, 4.361, 0.257], [-3.777, -2.18, 0.257], [-5.036, 0.0, 0.257], [-1.259, 6.541, 0.257], [-2.518, 0.0, 1.799], [-3.777, 2.18, 1.799], [-1.259, 2.18, 1.799], [-2.518, 4.361, 1.799], [-3.777, -2.18, 1.799], [-5.036, 0.0, 1.799], [-1.259, 6.541, 1.799], [-1.259, 0.727, 2.313], [-2.518, 2.907, 2.313], [-5.036, -1.454, 2.313], [-1.259, 5.088, 2.313], [-2.518, -1.454, 2.313], [-3.777, 0.727, 2.313], [-5.036, 2.907, 2.313], [-1.261, 0.725, 3.856], [-2.52, 2.908, 3.854], [-5.038, -1.454, 3.854], [-1.26, 5.088, 3.852], [-2.52, -1.452, 3.855], [-3.78, 0.726, 3.854], [-5.036, 2.909, 3.856], [-3.78, -0.728, 4.371], [-1.259, -0.73, 4.369], [-5.038, -2.908, 4.368], [-2.52, 1.452, 4.367], [-3.776, 3.637, 4.374], [-5.038, 1.455, 4.368], [-1.262, 3.636, 4.366], [-3.774, -0.728, 5.912], [-1.254, -0.727, 5.912], [-2.514, 1.452, 5.908], [-5.03, 1.461, 5.908], [-5.031, -2.905, 5.909], [-1.253, 3.634, 5.908], [-3.774, 3.635, 5.918], [-2.514, -0.006, 6.426], [-5.033, 0.006, 6.42], [-1.257, 2.181, 6.419], [-3.77, 2.181, 6.428], [-6.289, 2.183, 6.425], [-3.772, -2.18, 6.433], [-2.51, 4.362, 6.432], [-1.259, 2.181, 7.952], [-2.513, -0.003, 7.966], [-5.039, 0.001, 7.956], [-3.774, 2.177, 7.968], [-3.772, -2.183, 7.978], [-6.293, 2.183, 7.968], [-2.509, 4.362, 7.988], [-1.265, 0.733, 8.472], [-5.04, -1.454, 8.481], [-3.775, 0.716, 8.473], [-2.51, 2.901, 8.484], [-5.035, 2.905, 8.48], [-1.242, 5.099, 8.504], [-2.511, -1.457, 8.514], [-1.32, 0.748, 9.841], [-5.049, -1.468, 9.855], [-3.755, 0.721, 9.844], [-2.506, 2.87, 9.866], [-2.504, -1.477, 9.916], [-5.042, 2.908, 9.896], [-1.2, 5.124, 9.927], [-4.808, -0.108, 11.031], [-3.645, 3.608, 11.024], [-0.202, 0.197, 11.084], [-3.059, 1.234, 12.912], [-4.307, -2.391, 13.033], [-1.762, 4.841, 13.05], [-1.002, 0.526, 14.599], [-3.451, 3.381, 14.661], [-4.68, -0.223, 14.693], [-5.161, 1.962, 16.32], [-1.336, 2.674, 16.34], [-2.579, -0.972, 16.336], [-0.938, 0.5, 18.012], [-3.45, 3.381, 17.984], [-4.681, -0.224, 17.971], [-1.765, 4.846, 19.62], [-3.036, 1.224, 19.642], [-4.289, -2.405, 19.635], [-0.917, 0.474, 21.265], [-3.432, 3.416, 21.277], [-4.715, -0.237, 21.284], [-5.111, 1.964, 22.923], [-1.344, 2.644, 22.946], [-2.616, -0.948, 22.93], [-0.922, 0.447, 24.642], [-3.427, 3.417, 24.608], [-4.763, -0.196, 24.594]]}}], "notes_on_the_results": {"notes": ["the search could add or remove atoms at the chemical potentials given, as if from a reservoir, and the interface energy includes what that gained; had the two crystals been their only source, with pure elements left over, the same cells would give −5.95 J/m², or less if those elements reacted in turn"]}, "run_times": ["structure search with the learned potential PET-MAD, 2 runs (187 to 242 atoms): 1,227 to 1,872 s each on 16 vCPUs (AMD EPYC).", "r²SCAN relaxation in our DFT code, 2 runs (187 to 242 atoms): 334 to 726 s each on 16 vCPUs (AMD EPYC).", "r²SCAN single point in our DFT code, 2 runs (187 to 242 atoms): 1,535 to 2,334 s each on 16 vCPUs (AMD EPYC, Intel Xeon)."]}